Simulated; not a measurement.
{"formula": "Pd(BF4)F", "space_group": "C2/c", "property": "orbital make-up of the electronic states", "method": {"name": "r²SCAN+rVV10, with Löwdin's projections of the states", "program": "our DFT code", "known_error": "In our tests on 61 crystals, our DFT code and VASP agreed within 0.05 eV on a centre and 1 point on a share nine times in ten, but another choice of orbitals often changes a share by 10 to 60% of itself, and typically moves a centre by 0.1 eV, or by 0.3 for an early metal's d and 0.7 for a metal's p."}, "notes": ["Our DFT code projects the states on free atoms' orbitals, made orthogonal by Löwdin's method, and our own script averages over energy, so counts and shares are approximate.", "A shell's centre is the mean energy of the middle 80% of its filled states, over all its element's atoms, and its marks are the means around their 10% and 90% points. Its count includes its share of the bonds, so a formally empty shell has one too.", "What a shell has below the lowest energy that is counted, as in the 2s bands of N, O and F, is left out, so its count can be short.", "Energies are from the valence-band top, and states are counted down to −12 eV. A shell may have gaps between its marks, so its centre is a mean and needn't be a level. Weight in a distant band can pull a mark far out, and the centre too.", "The shares of the highest filled and the lowest empty state are means over any states that are degenerate with them. Those within 0.3 eV can differ, since a flatter band nearby can outweigh that state.", "The rest of the states lies in shells that aren't named, such as most elements' outer s, or in no orbital, as between the atoms. Most metals' empty p shells aren't projected on, so their neighbours' counts and shares take in part of that weight.", "The remaining notes are on the crystal's structure and ground state.", "In our tests on compounds of Rh, Ir, Pd, Pt or Au with oxygen or a halogen, the gap in r²SCAN+rVV10 was typically 30 to 50% narrower than HSE06's, which may itself be too wide."], "caution": "The crystal's structure or ground state is in some doubt; see the notes after the results.", "structure": {"cell": {"a": 8.141, "b": 7.11, "c": 6.894, "beta": 119.63}, "sites": [["Pd", "4a", 0, 0, 0], ["B", "4e", 0, 0.3647, 0.25], ["F", "4e", 0, 0.8687, 0.25], ["F", "8f", 0.1051, 0.239, 0.1826], ["F", "8f", 0.1294, 0.4649, 0.4264]], "relaxed_in": "r²SCAN+rVV10", "starting_structure": "a calculated one from the Alexandria database"}, "values": {"filled_shells": {"Pd 4d": {"electrons_per_atom": 8.4, "centre_eV": -1.3, "lower_mark_eV": -5.7, "upper_mark_eV": -0.1}, "B 2p": {"electrons_per_atom": 0.8, "centre_eV": -7.13, "lower_mark_eV": -8.2, "upper_mark_eV": -4.9}, "F 2p": {"electrons_per_atom": 5.5, "centre_eV": -4.97, "lower_mark_eV": -7.8, "upper_mark_eV": -2.9}}, "shares_within_0.3_eV_of_the_valence_band_top_percent": {"Pd 4d": 80, "F 2p": 15, "the rest": 5}, "shares_within_0.3_eV_of_the_conduction_band_bottom_percent": {"Pd 4d": 67, "F 2p": 27, "the rest": 6}, "shares_of_the_highest_filled_state_percent": {"Pd 4d": 78, "F 2p": 18, "the rest": 4}, "shares_of_the_lowest_empty_state_percent": {"Pd 4d": 68, "F 2p": 27, "the rest": 6}}, "ground_state": {"method": "r²SCAN+rVV10", "program": "our DFT code", "energy_above_hull_meV_per_atom": 38, "magnetic_order": "none"}, "notes_on_the_results": {"notes": ["The remaining notes are on the crystal's structure and ground state.", "The crystal lies 38 meV per atom above another structure of this formula, one from our own calculations in space group P4/n."]}, "run_times": {"this_property": ["Our DFT code, r²SCAN+rVV10 single point with density of states (14 atoms, 5×5×5 k-mesh, 1,210-point k-mesh for the density of states): 26 s on 16 vCPUs (AMD EPYC)."]}}